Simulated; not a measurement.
{"formula": "CaCu6As2", "space_group": "P4/mmm", "property": "optical response and colour of a metal", "method": {"name": "r²SCAN", "program": "dft", "known_error": "In our tests on 21 metals, its reflectance near 633 nm missed the measured one by 4 percentage points in the median, but by 19 to 28 in copper, TiN and AuAl₂, and in an earlier test by 38 in VN."}, "notes": ["The spectrum is that of independent particles, without local fields or spin–orbit coupling. The free electrons' damping isn't calculated, but taken as 0.1 eV. The transitions between bands are smeared by 0.1 eV, and their lifetimes, which would smooth peaks and dips, are left out.", "A reflectance is a flat surface's at normal incidence, and the colour is that of its mirror reflection in daylight. They and ε are means over polarisations. The film is free-standing and has that mean ε, and the sunlight is AM1.5G. The sphere is far smaller than the wavelength, and a value for a range is a mean over photon energy.", "r²SCAN puts the filled d bands of Cu too high, so any transitions from them begin too low, in a true metal by some tenths of an eV.", "The lowest plasmon is taken as the first energy at which ε₁ rises through zero with an ε₂ under 2, or under 5 if that zero is sharp. The strongest peak of energy loss can lie far higher. Over 8 eV ε₁ often grazes zero, so the plasmon can be many eV wide, and another zero could have counted. Its energy hasn't been tested against measurement."], "values": {"unscreened_plasma_energy_of_free_electrons_eV": 5.29, "least_unscreened_plasma_energy_over_polarisations_eV": 5.24, "polarisation_of_plasmon_and_onset": "none, as they are those of the mean ε", "lowest_plasmon_eV": 14.86, "interband_onset_eV": null, "reflectance_percent": {"450 nm": 41, "550 nm": 54, "633 nm": 54, "650 nm": 54}, "permittivity_at_633_nm": {"ε1": -4.4, "ε2": 13}, "interband_ε2": {"0.5 eV": 26, "0.75 eV": 29, "1 eV": 24, "1.25 eV": 25, "1.5 eV": 17, "2 eV": 12, "3 eV": 8.3, "5 eV": 5.8}, "plasmonic_quality_−ε1/ε2_at_633_nm": 0.35, "colour_CIELAB": {"L*": 78, "a*": -2, "b*": 11, "C*": 11}, "sunlight_absorbed_by_an_opaque_piece_percent": 41, "daylight_through_a_10_nm_film_percent": 38, "width_of_hyperbolic_range_eV": 0.0, "absorption_of_a_small_sphere_in_water_um2_per_um3": {"400 to 700 nm": 22, "700 to 1350 nm": 8.1}, "mean_interband_ε2_from_800_to_2500_nm": 26}, "structure": {"cell": {"a": 3.99, "c": 8.587}, "sites": [["Ca", "1a", 0, 0, 0], ["Cu", "1b", 0, 0, 0.5], ["Cu", "1d", 0.5, 0.5, 0.5], ["Cu", "4i", 0, 0.5, 0.3261], ["As", "2h", 0.5, 0.5, 0.1702]], "relaxed_in": "r²SCAN", "starting_structure": "a calculated one from the Alexandria database"}, "ground_state": {"method": "r²SCAN", "program": "dft", "energy_above_hull_meV_per_atom": 46, "magnetic_order": "none"}, "notes_on_the_results": {"notes": ["The free electrons' plasma energy is 5.29 eV (5.3 across c and 5.2 along c). The mean ε₁ first rises through zero at 2.72 eV, but with an ε₂ of 8.0 that is too damped to count as a plasmon. The lowest zero that is sharp, or has little loss, is the plasmon at 14.86 eV.", "Up to 8 eV, the mean ε₂ of the transitions between bands has a local peak of 37 at 0.6 eV. It is already over 1 at 0.3 eV, the lowest energy that is looked at, so no onset is given. A clear window, in which it stays under 1 just above the plasmon, is looked for only where the plasmon lies under 5 eV.", "At 633 nm, by axis, ε is 1.7 + 12i across c and −17 + 13i along c. Depending on the polarisation, it reflects 43% across c and 76% along c, a contrast of 33 points.", "The absorption of a small sphere of it in water has no strong, clear peak between 0.5 and 5 eV, but rises to 69 μm² per μm³ by 5 eV. The sphere's plasmon needs ε₁ near −3.5 and a small ε₂.", "From 1.71 eV to 3.39 eV, ε₁ is negative for one polarisation and positive for another, and that is the widest of several such stretches. But to count as hyperbolic it has to be larger in size than ε₂ in both, and no such range is 0.05 eV wide. Within that stretch it comes nearest at 3.00 eV, where ε is 3.6 + 9.4i across c and −2.6 + 6.3i along c."]}, "run_times": {"this_property": ["r²SCAN single point with independent-particle optics (9 atoms, 432 k-points, 127 bands, k·p interpolation between the k-points): 76 s on 4 vCPUs (Intel Xeon)."]}}